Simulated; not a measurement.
{"formula": "Ca11(CN2)2N6", "space_group": "P4_2/mnm", "property": "dielectric response", "method": {"name": "r²SCAN perturbation theory, at 0 K", "program": "dft", "known_error": "In our tests against measurements, in r²SCAN, electronic permittivities of main-group and closed-shell compounds were typically 4% too high (65 crystals), and static ones under 20 were 4% off (85, mostly measured at room temperature)."}, "notes": ["In our tests on crystals that have gaps under 1.5 eV and no Pb or Bi, the electronic permittivity was up to 40% off.", "The indices and the reflectance, at normal incidence, hold well below the gap and above the vibrations, and the polarisability is by Clausius and Mossotti's relation. A single permittivity is a mean over directions, and the single index and the reflectance follow from the mean electronic permittivity. The principal indices are listed lowest first, and the birefringence is their spread.", "Tensors have x along a and y in the plane of a and b, and a Born tensor is that of the atom at its site's listed position, with a row for each direction of the field. An element's sites are numbered in the structure's order.", "The listed frequencies are harmonic, at Γ and transverse, with each degenerate set given once. Stability away from Γ wasn't calculated.", "The remaining notes are on the crystal's structure and ground state.", "The gap in r²SCAN is typically 20 to 30% too narrow, by our tests."], "caution": "Some of these results are doubtful; see the notes after them.", "structure": {"cell": {"a": 14.449, "c": 3.594}, "sites": [["Ca", "2a", 0, 0, 0], ["Ca", "4f", 0.1671, 0.1671, 0], ["Ca", "8i", 0.1188, 0.6072, 0], ["Ca", "8i", 0.2953, 0.4801, 0], ["C", "4g", 0.1838, 0.8162, 0], ["N", "4g", 0.1234, 0.8766, 0], ["N", "4g", 0.2438, 0.7562, 0], ["N", "4g", 0.4103, 0.5897, 0], ["N", "8i", 0.0283, 0.3109, 0]], "relaxed_in": "r²SCAN", "starting_structure": "a calculated one from the Materials Project"}, "values": {"static_permittivity": 15.5, "electronic_permittivity": 5.01, "ionic_permittivity": 10.5, "refractive_index": 2.24, "principal_refractive_indices": [2.159, 2.276, 2.276], "birefringence": 0.117, "reflectance_below_the_gap": 0.146, "electronic_polarisability_Å3_per_formula_unit": 51.2, "static_permittivity_tensor": [[16.5, 0, 0], [0, 16.5, 0], [0, 0, 13.5]], "electronic_permittivity_tensor": [[5.18, 0, 0], [0, 5.18, 0], [0, 0, 4.66]], "born_charges_e": [{"site": "Ca1", "mean": 2.57, "tensor": [[2.67, 0.29, 0], [0.29, 2.67, 0], [0, 0, 2.38]]}, {"site": "Ca2", "mean": 2.29, "tensor": [[2.24, -0.07, 0], [-0.07, 2.24, 0], [0, 0, 2.4]]}, {"site": "Ca3", "mean": 1.9, "tensor": [[1.88, -0.36, 0], [0.03, 1.87, 0], [0, 0, 1.93]]}, {"site": "Ca4", "mean": 2.18, "tensor": [[2.39, -0.16, 0], [-0.13, 1.89, 0], [0, 0, 2.27]]}, {"site": "C", "mean": 1.07, "tensor": [[1.84, -2.17, 0], [-2.17, 1.84, 0], [0, 0, -0.48]]}, {"site": "N1", "mean": -2.03, "tensor": [[-2.49, 0.71, 0], [0.71, -2.49, 0], [0, 0, -1.12]]}, {"site": "N2", "mean": -1.88, "tensor": [[-2.33, 0.98, 0], [0.98, -2.33, 0], [0, 0, -0.97]]}, {"site": "N3", "mean": -3.32, "tensor": [[-3.38, -0.33, 0], [-0.33, -3.38, 0], [0, 0, -3.22]]}, {"site": "N4", "mean": -2.79, "tensor": [[-2.44, 0.16, 0], [-0.27, -2.81, 0], [0, 0, -3.11]]}], "infrared_active_frequencies_cm-1": [78, 100, 120, 125, 132, 147, 152, 165, 180, 185, 201, 205, 219, 228, 247, 269, 278, 293, 294, 319, 343, 346, 385, 424, 441, 459, 563, 640, 653, 1292, 2069], "permittivity_that_each_adds": [0.62, 0.13, 0.4, 0.19, 1.98, 0.04, 0.26, 0.05, 0.0, 0.22, 0.11, 0.77, 0.5, 0.02, 0.01, 1.09, 0.02, 0.34, 0.87, 0.05, 1.02, 0.01, 0.98, 0.13, 0.37, 0.16, 0.08, 0.01, 0.0, 0.0, 0.05], "other_optical_frequencies_cm-1": [45, 55, 58, 77, 87, 95, 98, 108, 112, 116, 123, 129, 132, 145, 148, 150, 151, 160, 163, 164, 164, 167, 173, 177, 179, 192, 194, 197, 202, 204, 207, 218, 222, 222, 235, 248, 262, 268, 276, 292, 294, 304, 305, 308, 315, 344, 349, 359, 366, 366, 376, 376, 385, 393, 434, 441, 443, 457, 465, 512, 523, 526, 640, 642, 653, 653, 1293, 1293, 2065, 2090], "highest_polar_longitudinal_frequency_cm-1": 2085}, "measured": ["The measured highest infrared-active phonon that isn't an LO mode is 2008 cm⁻¹, by infrared spectroscopy, on a powder in a KBr pellet (Reckeweg and DiSalvo, Zeitschrift für Naturforschung B, 2008).", "A measured frequency includes anharmonicity, which a harmonic one leaves out, and a mode that the measurement doesn't see can lie higher.", "Measured: highest zone-centre phonon 2008 cm⁻¹ (powder, IR absorption)."], "ground_state": {"method": "r²SCAN", "program": "dft", "energy_above_hull_meV_per_atom": 3, "magnetic_order": "none"}, "notes_on_the_results": {"notes": ["The least direct gap is only 1.14 eV in r²SCAN, whose gaps are usually too narrow, so the electronic permittivity and the figures that grow with it may be too large. In our tests r²SCAN's ε∞ was 7% above measurement in GaAs, but 29% in Cu₂O, whose band edge has d states.", "Of the 10.5 that the ions add to the mean permittivity, 1.98 comes from the vibration at 132 cm⁻¹ (kinetic energy 59% N and 31% Ca), 1.09 from that at 269 cm⁻¹ (56% Ca and 38% N) and 1.02 from that at 343 cm⁻¹ (66% N and 33% Ca). The lowest vibration that adds 0.1 or more is at 78 cm⁻¹ (86% Ca and 14% N), and adds 0.62. The polar vibrations' mean frequency, weighted by what each adds and taken over inverse squares, is 168 cm⁻¹.", "The lowest optical vibration's kinetic energy is 62% Ca and 38% N, and the highest one's 69% C and 31% N.", "The structure's symmetry forbids piezoelectricity."]}, "run_times": {"this_property": ["r²SCAN DFPT Γ-point phonons, permittivity and Born charges with their ground state (46 atoms, 40 k-points, further k-points of its own for the field's response): 6.6 min on 16 vCPUs (AMD EPYC)."]}}